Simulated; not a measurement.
{"formula": "Zn2BeO3", "space_group": "Imm2", "property": "band gap", "method": {"name": "HSE06, without phonons or spin–orbit coupling, but for the values that name the coupling", "program": "dft", "known_error": "In our tests on 31 oxides and halides of Zn, Cd, Ga, In, Ge, Sn or Sb, HSE06's gap was nearly always narrower than the measured one, by 0.55 eV on average."}, "structure": {"cell": {"a": 2.985, "b": 9.104, "c": 4.371}, "sites": [["Zn", "4d", 0, 0.3382, 0], ["Be", "2a", 0, 0, 0.0028], ["O", "2b", 0, 0.5, 0.298], ["O", "4d", 0, 0.1483, 0.2114]], "relaxed_in": "r²SCAN", "starting_structure": "a calculated one from the Alexandria database"}, "values": {"band_gap_eV": 3.58, "gap_type": "direct", "valence_top_at": "Γ", "conduction_bottom_at": "Γ", "least_direct_gap_eV": 3.58, "band_gap_with_spin_orbit_eV": 3.58}, "ground_state": {"method": "r²SCAN", "program": "dft", "energy_above_hull_meV_per_atom": 64, "band_gap_eV": 2.32, "magnetic_order": "none"}, "notes_on_the_results": {"notes": ["Spin–orbit coupling doesn't change the gap in r²SCAN on this structure, and so is taken not to change HSE06's."]}, "run_times": {"this_property": ["HSE06 single point (6 atoms, 144 k-points): 6 s on 16 vCPUs (AMD EPYC).", "r²SCAN+SOC single point with band energies (6 atoms, 144 k-points, with a search for the band edges over many further k-points): 7 s on 16 vCPUs (AMD EPYC).", "Together these used 3.5 vCPU-minutes.", "Of these, the runs added for a study of the band edges with spin–orbit coupling (methods run: r²SCAN+SOC) used 1.9 vCPU-minutes.", "A calculation may also rest on runs that weren't added for it."]}}